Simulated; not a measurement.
{"material": "amorphous Ta₇₁Si₂₂Ti₇ oxide", "family": "optical oxide films and glasses", "design": {"base": "Ta", "second": "Si", "second_percent": 22, "third": "Ti", "third_percent": 7, "fourth": null, "fourth_percent": 0}, "nominal_atomic_percent": {"O": 70.19, "Si": 6.56, "Ta": 21.16, "Ti": 2.09}, "method": "One cell of this glass, which learned potentials quenched from the melt and DFT then relaxed. One cell's values scatter about the glass's. Springs kept the hot anions from pairing. So fast a quench leaves more disorder than a real glass has, and the composition may really crystallise or unmix. VASP then calculated the cells in r²SCAN+rVV10 at one k-point, without spin. A cell counts as relaxed if no force is over 0.15 eV/Å. A learned potential proposes how the ions follow a strain or a field, and directions in which it slides are pinned. That can leave one cell's modulus a fifth too high. The moduli are Voigt's averages, an upper bound. Neighbours are counted within 1.32 times the cation's usual distance to its three nearest anions, and their means are over the cations. The mean bond length averages each kind of bond's median. The formation energy is from the elements' crystals and molecules, whose runs had their own cutoff and k-meshes, with no correction. The electrons' responses are plain r²SCAN's. The spectrum is of independent electrons on a finer mesh, with the empty bands raised by HSE06's shift. Tauc's line is fitted where α is 30,000 to 200,000 per cm, and no gap is given where it ends well below the cells' lowest transitions. The index is at 633 nm, from ε∞ in a finite field, with that spectrum's dispersion.", "check_against_measurements": {"summary": "Against measurements on dense films and bulk glasses of oxides and oxynitrides, this method's mean error, and its root-mean-square error in a change, were: density 1% low and 5% (45 cases); Young's modulus 18% low and 21% (29 cases); index 1% high and 3% (34 cases); dielectric constant κ 3% low and 37% (76 cases); Tauc gap 13% low and 23% (31 cases, and 1 with no value). Over amorphous materials of all sorts, they were 1% high and 2% for 50 bond lengths, and 1% high and 13% for 53 coordination numbers. No formation energy or thermal conductivity was compared.", "properties": {"density": {"bar": "met", "least_change_taken_as_resolved": "12%"}, "Young's modulus": {"bar": "missed, with an error in a change of 21% (23% among films), against a bar of 11% and 64% for predicting no change", "least_change_taken_as_resolved": "26%"}, "refractive index": {"bar": "missed, with an error in a change of 4.1% among films, against a bar of 3.5% and 19% for predicting no change", "least_change_taken_as_resolved": "7%"}, "dielectric constant κ": {"bar": "missed, with an error in a change of 37% (45% among films), against a bar of 15% and 90% for predicting no change", "least_change_taken_as_resolved": "57%"}, "Tauc gap": {"bar": "missed, with an error in a change of 23%, against a bar of 9% and 39% for predicting no change", "least_change_taken_as_resolved": "26%"}, "mean bond length": {"bar": "missed, with an error in a change of 2.7% among films, against a bar of 2% and 22% for predicting no change", "least_change_taken_as_resolved": "4%"}, "mean coordination number": {"bar": "missed, with an error in a change of 13% (15% among films), against a bar of 10% and 69% for predicting no change", "least_change_taken_as_resolved": "17%"}}}, "atoms_in_the_cell": {"O": 68, "Si": 7, "Ta": 20, "Ti": 2}, "density_g_per_cm3": 6.038, "youngs_modulus_gpa": 94.306, "mean_coordination": 5.138, "mean_bond_length_angstrom": 1.878, "formation_energy_ev_per_atom": -3.025, "bulk_modulus_gpa": 77.853, "shear_modulus_gpa": 36.324, "failures": [], "structure_from_the_learned_potential": {"cubic_cell_side_angstrom": 11.148, "positions_angstrom": {"O": [[0.752, 4.067, 9.478], [2.825, 2.395, 1.992], [6.615, 1.422, 8.164], [7.91, 10.737, 0.883], [1.488, 6.609, 8.245], [4.199, 1.592, 4.3], [9.865, 5.618, 10.69], [5.864, 10.672, 9.977], [3.881, 10.747, 8.073], [8.554, 1.378, 4.61], [9.386, 8.912, 10.967], [10.059, 3.15, 11.002], [8.787, 7.486, 7.24], [3.867, 7.859, 7.785], [3.485, 9.13, 10.244], [6.762, 3.33, 6.385], [9.875, 8.049, 2.359], [6.28, 0.723, 5.764], [10.927, 10.911, 1.723], [7.343, 1.563, 10.522], [2.878, 6.095, 6.002], [10.071, 3.257, 2.749], [0.665, 9.511, 10.265], [2.016, 1.204, 6.321], [10.247, 0.518, 10.288], [2.934, 4.645, 0.231], [6.356, 0.249, 2.942], [8.771, 5.536, 2.159], [1.287, 1.015, 3.757], [8.735, 10.214, 3.338], [6.563, 9.186, 4.798], [2.411, 10.527, 1.263], [10.088, 5.416, 7.639], [6.299, 9.044, 7.608], [4.935, 3.78, 2.089], [0.617, 5.17, 1.516], [8.67, 9.835, 5.976], [11.084, 10.883, 5.566], [7.411, 3.576, 3.669], [10.854, 8.189, 5.762], [6.447, 5.87, 0.751], [8.259, 10.639, 8.949], [2.494, 5.795, 3.413], [4.837, 1.315, 0.77], [5.572, 3.551, 10.61], [0.387, 5.659, 5.161], [4.938, 4.328, 4.679], [8.617, 7.249, 4.759], [5.783, 7.943, 10.075], [7.766, 3.545, 0.903], [4.442, 2.253, 7.078], [2.254, 3.733, 4.812], [6.462, 6.441, 6.157], [1.336, 1.045, 8.766], [4.095, 6.957, 1.368], [6.655, 5.993, 3.458], [3.385, 2.226, 9.677], [1.901, 6.928, 10.813], [10.578, 9.666, 7.832], [10.053, 2.649, 8.487], [7.893, 4.045, 9.418], [1.621, 7.955, 1.836], [1.099, 1.856, 0.355], [5.172, 9.484, 1.249], [8.885, 4.746, 5.338], [10.898, 2.402, 5.359], [3.506, 5.327, 8.578], [7.306, 8.152, 1.812]], "Si": [[7.045, 0.457, 9.347], [6.012, 1.946, 6.774], [2.967, 6.518, 7.554], [1.956, 5.331, 4.899], [0.754, 1.107, 5.301], [10.292, 9.65, 6.234], [7.153, 3.181, 10.567]], "Ta": [[0.148, 2.018, 9.806], [9.946, 9.987, 9.57], [4.825, 9.138, 8.835], [9.341, 3.035, 4.439], [1.998, 8.91, 0.16], [6.657, 4.57, 2.13], [3.699, 3.106, 3.675], [6.64, 4.822, 5.177], [5.747, 7.632, 0.756], [3.075, 1.233, 7.915], [6.065, 11.074, 1.101], [2.306, 6.211, 1.567], [3.924, 2.918, 0.182], [7.316, 8.191, 6.273], [9.759, 4.44, 9.17], [9.976, 6.478, 6.005], [7.354, 10.925, 4.495], [10.076, 4.526, 1.153], [1.427, 0.813, 1.873], [9.409, 9.774, 1.661]], "Ti": [[1.997, 5.436, 9.628], [8.386, 7.169, 2.907]]}}, "structure_relaxed_by_dft": {"cubic_cell_side_angstrom": 11.12, "positions_angstrom": {"O": [[0.733, 4.056, 9.45], [2.804, 2.415, 1.983], [6.591, 1.435, 8.161], [7.901, 10.713, 0.873], [1.48, 6.602, 8.207], [4.204, 1.579, 4.273], [9.813, 5.596, 10.679], [5.846, 10.637, 9.96], [3.893, 10.73, 8.047], [8.536, 1.366, 4.597], [9.341, 8.846, 10.932], [10.012, 3.117, 10.959], [8.783, 7.483, 7.232], [3.87, 7.839, 7.771], [3.475, 9.101, 10.22], [6.779, 3.322, 6.368], [9.884, 8.002, 2.36], [6.262, 0.721, 5.757], [10.904, 10.873, 1.717], [7.302, 1.552, 10.525], [2.877, 6.09, 5.976], [10.059, 3.204, 2.739], [0.659, 9.499, 10.273], [2.014, 1.208, 6.296], [10.211, 0.495, 10.264], [2.908, 4.642, 0.214], [6.351, 0.267, 2.929], [8.744, 5.5, 2.185], [1.277, 1.052, 3.748], [8.717, 10.183, 3.315], [6.536, 9.147, 4.765], [2.434, 10.517, 1.278], [10.077, 5.399, 7.618], [6.292, 9.061, 7.586], [4.9, 3.789, 2.081], [0.598, 5.147, 1.52], [8.641, 9.819, 5.954], [11.045, 10.875, 5.542], [7.394, 3.569, 3.66], [10.831, 8.178, 5.718], [6.471, 5.864, 0.742], [8.242, 10.615, 8.921], [2.512, 5.706, 3.393], [4.816, 1.325, 0.775], [5.541, 3.551, 10.59], [0.39, 5.642, 5.13], [4.933, 4.315, 4.667], [8.59, 7.247, 4.757], [5.787, 7.917, 10.037], [7.756, 3.549, 0.9], [4.433, 2.28, 7.053], [2.256, 3.699, 4.857], [6.427, 6.437, 6.176], [1.33, 1.022, 8.733], [4.096, 6.922, 1.337], [6.63, 5.992, 3.46], [3.366, 2.221, 9.651], [1.876, 6.913, 10.787], [10.573, 9.639, 7.803], [10.011, 2.629, 8.442], [7.858, 4.02, 9.381], [1.641, 7.922, 1.861], [1.105, 1.852, 0.335], [5.169, 9.458, 1.255], [8.851, 4.759, 5.323], [10.864, 2.422, 5.374], [3.489, 5.308, 8.551], [7.329, 8.143, 1.797]], "Si": [[7.027, 0.456, 9.329], [6.0, 1.952, 6.763], [2.968, 6.506, 7.529], [1.959, 5.301, 4.891], [0.747, 1.126, 5.291], [10.268, 9.633, 6.208], [7.118, 3.178, 10.543]], "Ta": [[0.129, 1.991, 9.766], [9.918, 9.928, 9.538], [4.815, 9.131, 8.811], [9.312, 3.027, 4.433], [2.001, 8.903, 0.193], [6.636, 4.568, 2.131], [3.682, 3.102, 3.674], [6.632, 4.828, 5.178], [5.744, 7.62, 0.746], [3.071, 1.245, 7.889], [6.054, 11.058, 1.084], [2.3, 6.172, 1.558], [3.889, 2.92, 0.195], [7.297, 8.181, 6.256], [9.727, 4.418, 9.148], [9.957, 6.468, 5.992], [7.329, 10.891, 4.485], [10.03, 4.487, 1.155], [1.413, 0.82, 1.868], [9.384, 9.723, 1.643]], "Ti": [[1.974, 5.432, 9.593], [8.384, 7.155, 2.904]]}}, "run_times": ["melt and quench on the learned potential PET-MAD-S 1.6 (with VASP's single points, to correct its pressure), 6 runs (97 to 104 atoms): 6,142 to 9,546 s each on 4 vCPUs (AMD EPYC).", "r²SCAN+rVV10 relaxation in VASP, 6 runs (97 to 104 atoms): 328 to 1,654 s each on 16 vCPUs (AMD EPYC, Intel Xeon).", "r²SCAN response to a field in VASP, 4 runs (97 to 104 atoms): 1,615 to 2,633 s each on 16 vCPUs (AMD EPYC, Intel Xeon).", "r²SCAN+rVV10 force constants in VASP, 4 runs (97 to 104 atoms): 680 to 1,069 s each on 16 vCPUs (AMD EPYC, Intel Xeon).", "r²SCAN+rVV10 elastic constants in VASP, 6 runs (97 to 104 atoms): 1,172 to 2,045 s each on 16 vCPUs (AMD EPYC).", "HSE06 levels in VASP, 4 runs (97 to 104 atoms): 212 to 296 s each on 16 vCPUs (AMD EPYC, Intel Xeon).", "r²SCAN optical spectrum in VASP, 4 runs (97 to 104 atoms): 546 to 1,455 s each on 16 vCPUs (AMD EPYC, Intel Xeon)."]}